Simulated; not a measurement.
{"series": "Permittivity and gap: Ruddlesden–Popper Sr₂TiO₄ with 1 M for Ti in 4 formula units, stress-free", "what_changes": "M", "about": "These values are gathered from the members' own records, and the series may have further members that aren't given here. A pair of members is compared in the methods that have both. The methods disagree on it if two put it in opposite orders, each by more than any stated margin, and it's otherwise too close to tell if one is within that margin. Signs are counted likewise. A percentage is null where the mean size is within the margin. Agreement between methods doesn't show that they're right.", "quantities": [{"quantity": "1000 over the mean static permittivity", "methods_and_checks": ["DFT in VASP at 0 K, in small ordered cells, from structures that the learned potential PET-MAD proposed. Each functional has its own relaxations. A ferroelectric cell's permittivity is that of one frozen domain. So a dopant or strain that makes it more polar can lower it here, and yet raise it at room temperature, by bringing the Curie point nearer. No such permittivity has a check against measurements. Of the checks against measurements that bear on such cells, r²SCAN+rVV10 passed 2 and missed 3, as the members' records say. It missed the check of changes with doping and alloying. A doped cell is one arrangement in one shape of cell, either of which can decide the sign of a change."], "members": [{"member": "Hf", "r²SCAN+rVV10": 16.4, "PBEsol": 11.3, "LDA": 17.1}, {"member": "Sn", "r²SCAN+rVV10": 17.7, "PBEsol": 12.8, "LDA": 19.2}, {"member": "Zr", "r²SCAN+rVV10": 15.4, "PBEsol": 10.6, "LDA": 16.4}], "agreement": {"margin": 0.4, "all methods": {"on_each_member's_sign": {"agree": 3, "disagree": 0}, "on_each_pair's_order": {"agree": 3, "disagree": 0}}, "PBEsol against r²SCAN+rVV10": {"on_each_member's_sign": {"agree": 3, "disagree": 0}, "on_each_pair's_order": {"agree": 3, "disagree": 0}, "mean_difference": -4.93, "mean_absolute_difference_as_percent_of_the_mean_size": 29.9, "mean_absolute_difference_in_changes_between_members_as_percent_of_their_mean_size": 13.0}, "LDA against r²SCAN+rVV10": {"on_each_member's_sign": {"agree": 3, "disagree": 0}, "on_each_pair's_order": {"agree": 3, "disagree": 0}, "mean_difference": 1.07, "mean_absolute_difference_as_percent_of_the_mean_size": 6.5, "mean_absolute_difference_in_changes_between_members_as_percent_of_their_mean_size": 34.8}}}, {"quantity": "the permittivity between fields of ±1 MV/cm along the most polarisable axis", "methods_and_checks": ["DFT in VASP at 0 K, in small ordered cells, from structures that the learned potential PET-MAD proposed. Each functional has its own relaxations. Of the checks against measurements that bear on such cells, r²SCAN+rVV10 passed none and missed 1, as the members' records say. A doped cell is one arrangement in one shape of cell, either of which can decide the sign of a change."], "members": [{"member": "Hf", "r²SCAN+rVV10": 70.3, "PBEsol": 87.3, "LDA": 70.6}, {"member": "Sn", "r²SCAN+rVV10": 64.2, "PBEsol": 79.0, "LDA": 63.0}, {"member": "Zr", "r²SCAN+rVV10": 73.8, "PBEsol": 91.3, "LDA": 73.7}], "agreement": {"margin": 2.2, "all methods": {"on_each_member's_sign": {"agree": 3, "disagree": 0}, "on_each_pair's_order": {"agree": 3, "disagree": 0}}, "PBEsol against r²SCAN+rVV10": {"on_each_member's_sign": {"agree": 3, "disagree": 0}, "on_each_pair's_order": {"agree": 3, "disagree": 0}, "mean_difference": 16.4, "mean_absolute_difference_as_percent_of_the_mean_size": 23.7, "mean_absolute_difference_in_changes_between_members_as_percent_of_their_mean_size": 28.1}, "LDA against r²SCAN+rVV10": {"on_each_member's_sign": {"agree": 3, "disagree": 0}, "on_each_pair's_order": {"agree": 3, "disagree": 0}, "mean_difference": -0.333, "mean_absolute_difference_as_percent_of_the_mean_size": 0.8, "mean_absolute_difference_in_changes_between_members_as_percent_of_their_mean_size": 15.6}}}, {"quantity": "the gap, in eV", "methods_and_checks": ["DFT in VASP at 0 K, in small ordered cells, from structures that the learned potential PET-MAD proposed. Each functional has its own relaxations, but for the hybrids and any G₀W₀, which are on the r²SCAN+rVV10 structures. Of the checks against measurements that bear on such cells, HSE06 passed 1 and missed none, as the members' records say. A doped cell is one arrangement in one shape of cell, either of which can decide the sign of a change."], "members": [{"member": "Hf", "r²SCAN+rVV10": 2.43, "PBEsol": 2.01, "LDA": 2.01, "HSE06": 3.55, "dielectric-dependent hybrid": 3.91}, {"member": "Sn", "r²SCAN+rVV10": 2.41, "PBEsol": 1.99, "LDA": 1.99, "HSE06": 3.54, "dielectric-dependent hybrid": 3.94}, {"member": "Zr", "r²SCAN+rVV10": 2.43, "PBEsol": 2.01, "LDA": 2.02, "HSE06": 3.55, "dielectric-dependent hybrid": 3.91}], "agreement": {"margin": 0.02, "all methods": {"on_each_member's_sign": {"agree": 3, "disagree": 0}, "on_each_pair's_order": {"agree": 0, "disagree": 1, "too_close_to_tell": 2}}, "PBEsol against r²SCAN+rVV10": {"on_each_member's_sign": {"agree": 3, "disagree": 0}, "on_each_pair's_order": {"agree": 0, "disagree": 0, "too_close_to_tell": 3}, "mean_difference": -0.42, "mean_absolute_difference_as_percent_of_the_mean_size": 17.3, "mean_absolute_difference_in_changes_between_members_as_percent_of_their_mean_size": null}, "LDA against r²SCAN+rVV10": {"on_each_member's_sign": {"agree": 3, "disagree": 0}, "on_each_pair's_order": {"agree": 0, "disagree": 0, "too_close_to_tell": 3}, "mean_difference": -0.417, "mean_absolute_difference_as_percent_of_the_mean_size": 17.2, "mean_absolute_difference_in_changes_between_members_as_percent_of_their_mean_size": null}, "HSE06 against r²SCAN+rVV10": {"on_each_member's_sign": {"agree": 3, "disagree": 0}, "on_each_pair's_order": {"agree": 0, "disagree": 0, "too_close_to_tell": 3}, "mean_difference": 1.12, "mean_absolute_difference_as_percent_of_the_mean_size": 46.4, "mean_absolute_difference_in_changes_between_members_as_percent_of_their_mean_size": null}, "dielectric-dependent hybrid against r²SCAN+rVV10": {"on_each_member's_sign": {"agree": 3, "disagree": 0}, "on_each_pair's_order": {"agree": 0, "disagree": 0, "too_close_to_tell": 3}, "mean_difference": 1.5, "mean_absolute_difference_as_percent_of_the_mean_size": 61.8, "mean_absolute_difference_in_changes_between_members_as_percent_of_their_mean_size": null}}}]}